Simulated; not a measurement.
{"formula": "KBr7", "space_group": "Cmcm", "property": "Bader charges", "method": {"name": "r²SCAN+rVV10, with Bader's analysis of the density", "program": "our DFT code", "known_error": "In our tests on over 100 crystals, our DFT code's and VASP's mean charges of an element differed by 0.01 e in the median, and by about 0.3 e at most, in perchlorates, where our DFT code's match a calculation with all the electrons."}, "notes": ["Sites are numbered by element in the order of the structure's list, and are given only where an element's atoms differ by 0.05 e or more.", "A Bader charge is not an oxidation state: in a salt it's usually smaller, and in an alloy it also counts how the atoms share the space.", "Our own script averages the atoms' charges, and gives any maximum of the density on a bond between two like atoms of a non-metal or metalloid to those atoms.", "The remaining notes are on the crystal's structure and ground state.", "The gap of a halide in r²SCAN+rVV10 is typically 25 to 35% too narrow, by our tests."], "caution": "The crystal's structure or ground state is in some doubt; see the notes after the results.", "structure": {"cell": {"a": 6.211, "b": 8.39, "c": 21.206}, "sites": [["K", "4c", 0, 0.1807, 0.25], ["Br", "4c", 0, 0.567, 0.25], ["Br", "8f", 0, -0.0614, 0.6004], ["Br", "8f", 0, 0.177, 0.6629], ["Br", "8f", 0, 0.3635, 0.4948]], "relaxed_in": "r²SCAN+rVV10", "starting_structure": "a calculated one from the Open Quantum Materials Database"}, "values": {"mean_charges_e": {"K": 0.86, "Br": -0.12}, "charges_of_unlike_sites_e": {"Br1": -0.45, "Br2": -0.17, "Br3": -0.05, "Br4": 0.01}, "mean_basin_volumes_Å3": {"K": 21.5, "Br": 35.4}}, "ground_state": {"method": "r²SCAN+rVV10", "program": "our DFT code", "energy_above_hull_meV_per_atom": 57, "magnetic_order": "none"}, "notes_on_the_results": {"notes": ["The basins leave out 2% of the cell, where the density is under 0.001 electrons per bohr³.", "The remaining notes are on the crystal's structure and ground state.", "The crystal's relaxation moved far from the starting structure."]}, "run_times": {"this_property": ["Our DFT code, r²SCAN+rVV10 single point with Bader charges (16 atoms, 72 k-points): 12 s on 16 vCPUs (Intel Xeon)."]}}